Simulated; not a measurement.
{"property": "core-level binding energies and their shifts (XPS)", "surface": "bare W(110)", "species": "SiF4 (silicon tetrafluoride), adsorbed whole. Its Si is bonded to 1 W of the surface; 3 of its F are each bonded to 1 W of the surface.", "structure_from": "r²SCAN+rVV10 in our DFT code relaxed it, after a search with a learned potential. It's the lowest structure found in which the adsorbate stays whole, but the search also met a lower product of a reaction. In that functional it lies at -0.92 eV from the clean slab and the free adsorbate.", "series": ["Core levels after adsorption of the compounds SiX4 on bare W(110), changing the ligands", "Core levels after adsorption of the compounds MF4 on bare W(110), changing the central atom M", "Core levels after adsorption of SiF4 on the close-packed faces of bare metals, changing the metal", "Core levels after adsorption of SiF4 on the metals, nitrides and oxides that meet in selective deposition, changing the surface"], "slab": "The slab was cut from the bulk crystal, with 4 atomic layers. The lowest 2 are held at the bulk's places. Here its cell has 64 W, Si and 4 F in all, on 1.13 nm², which makes 0.88 of the added species per nm².", "definition": "A binding energy is the energy that takes one electron out of that atom's core shell, with the other electrons relaxed and the nuclei held, as in the main line of an X-ray photoelectron spectrum (XPS). It counts from the Fermi level. For a shift from a gas, the clean face's work function is added. A shift is this line less the other, so that a positive one is a higher binding energy. Its initial-state part is the change in the depth of the shell's Kohn–Sham level without a hole, and its final-state part is the rest, which is negative where the hole is better screened. Satellites, multiplets and vibrations are left out.", "method": "Plane-wave PAW DFT in VASP 6.6.1, in r²SCAN, RPBE and PBEsol, all on that one structure, with a cutoff of 450 eV, real-space projectors, Gaussian smearing of 0.15 eV, a Γ-centred 3×3 mesh, and the Coulomb kernel cut off across the vacuum. The PAW files are W_sv_GW, Si_GW and F. Each energy is the difference of two self-consistent total energies, with and without the hole (ΔSCF). The hole is spherical and has no spin, and the rest of the core is frozen. The runs have no spin. The electron goes to the Fermi level. Our own classical correction, for a charge and its mirror image with the calculated dipole, takes out the repulsion of the hole's periodic images. Charges are Bader's, from critic2, and count the hole's own. They're only a rough guide to a shift, since a hole makes its atom's basin swell, and the border between two atoms of one element moves easily. So a species' gain of Bader electrons overstates what the hole draws from the slab, most of all where its atom is bonded to the surface. A bond here is a distance within about 0.4 Å of the sum of two covalent radii.", "scale": "The calculation gives only differences, so each functional is made to match one measured line of each element, which no shift depends on: Si 2p3/2 at 107.1 eV in SiH4 gas (our estimate from the 107.3 eV that Ozaki et al., 2016 give for Si 2p, which we take for the doublet's centre); F 1s at 694.31 eV in HF gas (as given by Beach, 1985); W 4f7/2 at 31.4 eV from the Fermi level in tungsten (as given by the X-Ray Data Booklet).", "known_errors": "Our lab check was on faces of metals, clean and with atoms or small molecules. r²SCAN missed 19 measured shifts of the substrate's own top atoms by 0.07 eV on average, or 20% of their mean size (RPBE by 0.06 eV and PBEsol by 0.06 eV), and by 0.1 at most, and had the right sign in 15 of the 15 of 0.2 eV or more. It missed 34 binding energies by 0.20 eV on average, or 0.05% (RPBE by 0.26 eV and PBEsol by 0.27 eV), and by 0.7 at most. In a change of those from one species or surface to another it missed by 0.29 eV, or 23% of the changes' mean size. That met our own marks. It had no case like this one, with such a species on this sort of substrate, so these values' errors may be larger. On the molecules by which we chose the PAW files, r²SCAN's shifts differed on average from those of all-electron PySCF, whose whole core relaxes, by 0.18 eV for Si (7%; 6 molecules; 0.11 eV in the final-state part alone), 0.03 eV for F (3%; 8 molecules; 0.01 eV in the final-state part alone) and 0.07 eV for W (1%; 4 molecules; 0.03 eV in the final-state part alone). In tests on Al, Cu or Ru, a line moved by 0.02 eV on average and 0.07 at most with the holes twice as far apart, at the same coverage (6 holes, in PBEsol); by 0.01 eV on average and 0.02 at most with a finer k-mesh (6 holes, in PBEsol); by 0.04 eV on average and 0.14 at most with a cutoff of 600 eV and exact projectors (6 holes, in r²SCAN). At the top of a tall species the holes' distance moved one by 0.11 eV. No thicker slab of a metal was tested. No shift of a surface species from a free molecule was checked against measurements, and such a one also has the error of the face's vacuum level. The lines are for this coverage, and include the field of the species in the other cells. In three PBEsol tests outside metals, a quarter of the coverage moved a line by 0.14 to 0.37 eV, or 14 to 27% of the species' change to the vacuum level. A line also depends on its structure: bonds 0.02 Å shorter moved one molecule's Hf 4f by 0.22 eV.", "doubts_on_the_structure": ["It counts as whole, but has 2 Si–F bonds stretched by over 18%, and so has gone part of the way to a reaction."], "substrate": {"about": "Its own lines are of a hole in a supercell of 64 atoms of the bulk crystal, at the slab's calculated lattice. The scales' crystals have lattices of their own, so even a pure metal's line can differ a little from the one that sets its scale.", "binding_energy_eV": {"W 4f7/2": {"r²SCAN": 31.39, "RPBE": 31.39, "PBEsol": 31.39}}, "clean_face's_work_function_eV": {"r²SCAN": 4.92, "RPBE": 4.68, "PBEsol": 4.92}, "work_function_with_the_species_in_r²SCAN_eV": 5.36}, "lines": [{"line": "Si 2p3/2", "atom": "Si1", "which_is": "Si in SiF4, bonded to 4 F, and to W of the surface", "atoms_like_it_with_itself": 1, "bond_lengths_ang": {"F": [1.58, 1.7, 1.84, 1.84], "surface W": [2.55]}, "height_over_the_clean_face's_outermost_heavy_atom_ang": 2.2, "binding_energy_eV": {"r²SCAN": 101.95, "RPBE": 101.89, "PBEsol": 101.86}, "shifts": [{"from": "free SiF4's Si bonded to 4 F", "eV": {"r²SCAN": -5.01, "RPBE": -4.97, "PBEsol": -4.82}, "initial-state_part_in_r²SCAN_eV": -0.86, "final-state_part_in_r²SCAN_eV": -4.15}], "in_r²SCAN": {"bader_charge_without_and_with_the_hole_e": [2.13, 2.01], "species'_gain_of_bader_electrons_with_the_hole": 0.86, "correction_for_the_hole's_images_already_included_eV": -0.01}}, {"line": "F 1s", "atom": "F2", "which_is": "F in SiF4, bonded to Si, and to W of the surface", "atoms_like_it_with_itself": 2, "bond_lengths_ang": {"Si": [1.84], "surface W": [2.12]}, "height_over_the_clean_face's_outermost_heavy_atom_ang": 2.2, "binding_energy_eV": {"r²SCAN": 684.76, "RPBE": 684.73, "PBEsol": 684.84}, "shifts": [{"from": "free SiF4's F bonded to Si", "eV": {"r²SCAN": -4.89, "RPBE": -4.93, "PBEsol": -4.77}, "initial-state_part_in_r²SCAN_eV": -0.73, "final-state_part_in_r²SCAN_eV": -4.16}], "in_r²SCAN": {"bader_charge_without_and_with_the_hole_e": [-0.82, -0.1], "species'_gain_of_bader_electrons_with_the_hole": 0.5, "correction_for_the_hole's_images_already_included_eV": -0.01}}, {"line": "F 1s", "atom": "F3", "which_is": "F in SiF4, bonded to Si, and to W of the surface", "atoms_like_it_with_itself": 1, "bond_lengths_ang": {"Si": [1.7], "surface W": [2.22]}, "height_over_the_clean_face's_outermost_heavy_atom_ang": 2.2, "binding_energy_eV": {"r²SCAN": 685.8, "RPBE": 685.71, "PBEsol": 685.81}, "shifts": [{"from": "free SiF4's F bonded to Si", "eV": {"r²SCAN": -3.86, "RPBE": -3.95, "PBEsol": -3.8}, "initial-state_part_in_r²SCAN_eV": -0.11, "final-state_part_in_r²SCAN_eV": -3.75}], "in_r²SCAN": {"bader_charge_without_and_with_the_hole_e": [-0.83, -0.09], "species'_gain_of_bader_electrons_with_the_hole": 0.48, "correction_for_the_hole's_images_already_included_eV": -0.02}}, {"line": "F 1s", "atom": "F4", "which_is": "F in SiF4, bonded to Si", "atoms_like_it_with_itself": 1, "bond_lengths_ang": {"Si": [1.58]}, "height_over_the_clean_face's_outermost_heavy_atom_ang": 3.7, "binding_energy_eV": {"r²SCAN": 685.69, "RPBE": 685.65, "PBEsol": 685.69}, "shifts": [{"from": "free SiF4's F bonded to Si", "eV": {"r²SCAN": -3.96, "RPBE": -4.01, "PBEsol": -3.92}, "initial-state_part_in_r²SCAN_eV": -1.27, "final-state_part_in_r²SCAN_eV": -2.69}], "in_r²SCAN": {"bader_charge_without_and_with_the_hole_e": [-0.83, -0.04], "species'_gain_of_bader_electrons_with_the_hole": 0.59, "correction_for_the_hole's_images_already_included_eV": -0.13}}, {"line": "W 4f7/2", "atom": "W5", "which_is": "surface W bonded to 10 W, and to F of the species", "atoms_like_it_with_itself": 3, "bond_lengths_ang": {"W": "2.70 to 3.21", "species F": [2.12]}, "height_over_the_clean_face's_outermost_heavy_atom_ang": 0.1, "binding_energy_eV": {"r²SCAN": 31.52, "RPBE": 31.51, "PBEsol": 31.52}, "shifts": [{"from": "the substrate's own line", "eV": {"r²SCAN": 0.12, "RPBE": 0.12, "PBEsol": 0.12}, "initial-state_part_in_r²SCAN_eV": 0.3, "final-state_part_in_r²SCAN_eV": -0.18}], "in_r²SCAN": {"bader_charge_without_and_with_the_hole_e": [0.32, -0.24], "range_of_the_like_atoms'_initial-state_shifts_from_this_one_eV": [-0.25, 0.0], "correction_for_the_hole's_images_already_included_eV": 0.0}}, {"line": "W 4f7/2", "atom": "W6", "which_is": "surface W bonded to 10 W, and to Si of the species", "atoms_like_it_with_itself": 1, "bond_lengths_ang": {"W": "2.70 to 3.26", "species Si": [2.55]}, "height_over_the_clean_face's_outermost_heavy_atom_ang": 0.0, "binding_energy_eV": {"r²SCAN": 30.88, "RPBE": 30.92, "PBEsol": 30.92}, "shifts": [{"from": "the substrate's own line", "eV": {"r²SCAN": -0.51, "RPBE": -0.48, "PBEsol": -0.47}, "initial-state_part_in_r²SCAN_eV": -0.4, "final-state_part_in_r²SCAN_eV": -0.11}], "in_r²SCAN": {"bader_charge_without_and_with_the_hole_e": [0.02, -0.62], "correction_for_the_hole's_images_already_included_eV": 0.0}}], "agreement_of_the_functionals": {"shifts_whose_sign_they_agree_on": 6, "shifts_whose_sign_they_disagree_on": 0, "their_mean_span": "0.11 eV, or 4% of the shifts' mean size"}, "clean_face's_top_atoms'_binding_energies_in_r²SCAN_eV": ["W bonded to 10 W, 0.0 Å deep: 31.16", "W bonded to 14 W, 2.2 Å deep: 31.40"], "structure": {"about": "In Å, with z along the outward normal. The atoms with lines are numbered, and the rest of the species and the slab's nearest atoms follow.", "cell_ang": [[10.951, 0.0, 0.0], [-3.65, 10.325, 0.0], [0.0, 0.0, 21.0]], "atoms": ["Si1 0.00 0.00 0.00", "F2 1.36 -1.24 0.00", "F3 -0.98 -1.39 0.01", "F4 0.25 0.35 1.52", "W5 1.68 -1.56 -2.08", "W6 0.75 1.06 -2.19", "F -1.62 0.87 0.00", "W -2.03 1.06 -2.08", "W -1.13 -1.60 -2.19", "W -0.19 -0.27 -4.34", "W 4.38 -1.54 -2.21", "W 1.66 2.34 -4.40", "W 2.54 -4.13 -2.21", "W -0.18 3.62 -2.20", "W 3.47 1.04 -2.20", "W 2.54 -0.26 -4.35", "W 0.72 -2.84 -4.36", "W -1.09 2.31 -4.35", "W 2.55 3.60 -2.22", "W 3.45 -2.83 -4.36", "W -0.19 -4.16 -2.23"]}, "run_times": ["the ground state of a slab in VASP, in PBEsol and then RPBE and then r²SCAN (69 atoms): 4,355 s on 16 vCPUs (Intel Xeon).", "a core hole of a slab in VASP, in PBEsol and then RPBE and then r²SCAN, 6 runs (69 atoms): 3,264 to 8,723 s each on 16 vCPUs (AMD EPYC, Intel Xeon)."]}